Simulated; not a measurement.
{"formula": "Ca2ZnPN", "space_group": "P2_1/m", "property": "Bader charges", "method": {"name": "r²SCAN, with Bader's analysis of the density", "program": "our DFT code", "known_error": "In our tests on over 100 crystals, our DFT code's and VASP's mean charges of an element differed by 0.01 e in the median, and by about 0.3 e at most, in perchlorates, where our DFT code's match a calculation with all the electrons."}, "notes": ["A Bader charge is not an oxidation state: in a salt it's usually smaller, and in an alloy it also counts how the atoms share the space.", "Our own script averages the atoms' charges, and gives any maximum of the density on a bond between two like atoms of a non-metal or metalloid to those atoms.", "The remaining notes are on the crystal's structure and ground state.", "The gap in r²SCAN is typically 20 to 30% too narrow, by our tests."], "structure": {"cell": {"a": 6.582, "b": 3.768, "c": 7.902, "beta": 107.37}, "sites": [["Ca", "2e", 0.1739, 0.25, 0.3755], ["Ca", "2e", 0.194, 0.25, 0.9657], ["Zn", "2e", 0.5264, 0.25, 0.7457], ["P", "2e", 0.6902, 0.25, 0.3029], ["N", "2e", 0.8301, 0.25, 0.8271]], "relaxed_in": "r²SCAN", "starting_structure": "a calculated one from the Alexandria database"}, "values": {"mean_charges_e": {"Ca": 1.45, "Zn": 0.48, "P": -1.54, "N": -1.84}, "mean_basin_volumes_Å3": {"Ca": 13.5, "Zn": 15.5, "P": 32.8, "N": 18.2}}, "ground_state": {"method": "r²SCAN", "program": "our DFT code", "energy_above_hull_meV_per_atom": 16, "magnetic_order": "none"}, "run_times": {"this_property": ["Our DFT code, r²SCAN single point with Bader charges (10 atoms, 200 k-points): 18 s on 4 vCPUs (AMD EPYC)."]}}